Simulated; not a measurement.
{"formula": "BaPt2Al2", "space_group": "P2_1/c", "property": "Bader charges", "method": {"name": "r²SCAN, with Bader's analysis of the density", "program": "our DFT code", "known_error": "In our tests on over 100 crystals, our DFT code's and VASP's mean charges of an element differed by 0.01 e in the median, and by about 0.3 e at most, in perchlorates, where our DFT code's match a calculation with all the electrons."}, "notes": ["Sites are numbered by element in the order of the structure's list, and are given only where an element's atoms differ by 0.05 e or more.", "A Bader charge is not an oxidation state: in a salt it's usually smaller, and in an alloy it also counts how the atoms share the space.", "Our own script averages the atoms' charges, and gives any maximum of the density on a bond between two like atoms of a non-metal or metalloid to those atoms.", "Electrons between the atoms, as in an electride, count as an atom's unless the density has a maximum there.", "The values leave out spin–orbit coupling."], "structure": {"cell": {"a": 8.472, "b": 6.605, "c": 8.218, "beta": 95.37}, "sites": [["Ba", "4e", 0.2339, 0.1086, 0.0007], ["Pt", "4e", 0.1421, 0.6694, 0.1713], ["Pt", "4e", 0.3741, 0.6013, 0.8904], ["Al", "4e", 0.0753, 0.5793, 0.8744], ["Al", "4e", 0.4367, 0.6492, 0.1871]], "relaxed_in": "r²SCAN", "starting_structure": "a calculated one from the Open Quantum Materials Database"}, "values": {"mean_charges_e": {"Ba": 1.34, "Pt": -2.48, "Al": 1.81}, "charges_of_unlike_sites_e": {"Pt1": -2.53, "Pt2": -2.42, "Al1": 1.85, "Al2": 1.77}, "mean_basin_volumes_Å3": {"Ba": 27.2, "Pt": 34.6, "Al": 9.0}}, "ground_state": {"method": "r²SCAN", "program": "our DFT code", "energy_above_hull_meV_per_atom": 0, "magnetic_order": "none"}, "run_times": {"this_property": ["Our DFT code, r²SCAN single point with Bader charges (20 atoms, 200 k-points): 28 s on 16 vCPUs (AMD EPYC)."]}}